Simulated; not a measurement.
{"formula": "LaPd2InGa2", "space_group": "P-3m1", "property": "orbital make-up of the electronic states", "method": {"name": "r²SCAN, with Löwdin's projections of the states", "program": "our DFT code", "known_error": "In our tests on 61 crystals, our DFT code and VASP agreed within 0.05 eV on a centre and 1 point on a share nine times in ten, but another choice of orbitals often changes a share by 10 to 60% of itself, and typically moves a centre by 0.1 eV, or by 0.3 for an early metal's d and 0.7 for a metal's p."}, "notes": ["Our DFT code projects the states on free atoms' orbitals, made orthogonal by Löwdin's method, and our own script averages over energy, so counts and shares are approximate.", "A shell's centre is the mean energy of the middle 80% of its filled states, over all its element's atoms, and its marks are the means around their 10% and 90% points. Its count includes its share of the bonds, so a formally empty shell has one too.", "Energies are from the Fermi level, and states are counted down to −12 eV, or −17 for La 5d, In 5s, In 5p, Ga 4s and Ga 4p. A shell may have gaps between its marks, so its centre is a mean and needn't be a level. Weight in a distant band can pull a mark far out, and the centre too.", "Densities of states are of both spins, and are converged to about 5%, except beside narrow peaks and in dips. Those at the Fermi level are averaged over about 0.1 eV, so beside a steep edge they take in its tail.", "The rest of the states lies in shells that aren't named, such as most elements' outer s, or in no orbital, as between the atoms. Most metals' empty p shells aren't projected on, so their neighbours' counts and shares take in part of that weight.", "The d shell of La is wide enough to take in part of the neighbours' states, so its weight in the filled states and at the Fermi level can be too high.", "The f shell of La is empty in the free atom, so its count is mixed in from other states, and its weight in the filled states and at the Fermi level depends much on the projection.", "These states are calculated without spin–orbit coupling, which would split In 5p."], "structure": {"cell": {"a": 4.399, "c": 7.244}, "sites": [["La", "1a", 0, 0, 0], ["Pd", "2d", "1/3", "2/3", 0.3413], ["In", "1b", 0, 0, 0.5], ["Ga", "2d", "1/3", "2/3", 0.7302]], "relaxed_in": "r²SCAN", "starting_structure": "a calculated one from the Alexandria database"}, "values": {"filled_shells": {"La 5d": {"electrons_per_atom": 2.0, "centre_eV": -2.02, "lower_mark_eV": -6.1, "upper_mark_eV": -0.2}, "La 4f": {"electrons_per_atom": 0.1, "centre_eV": -1.5, "lower_mark_eV": -4.4, "upper_mark_eV": -0.1}, "Pd 4d": {"electrons_per_atom": 9.3, "centre_eV": -3.35, "lower_mark_eV": -4.9, "upper_mark_eV": -2.1}, "In 5s": {"electrons_per_atom": 1.0, "centre_eV": -6.47, "lower_mark_eV": -9.3, "upper_mark_eV": -1.9}, "In 5p": {"electrons_per_atom": 2.0, "centre_eV": -3.91, "lower_mark_eV": -7.9, "upper_mark_eV": -0.5}, "Ga 4s": {"electrons_per_atom": 1.2, "centre_eV": -6.27, "lower_mark_eV": -8.5, "upper_mark_eV": -1.8}, "Ga 4p": {"electrons_per_atom": 2.1, "centre_eV": -2.63, "lower_mark_eV": -6.3, "upper_mark_eV": -0.4}}, "states_at_the_fermi_level_per_eV_per_atom": 0.57, "mean_states_per_eV_per_atom_in_ranges_from_the_fermi_level": {"−1.5 to 0 eV": 0.48, "−0.3 to 0 eV": 0.54, "0 to 0.3 eV": 0.5, "0 to 1.5 eV": 0.42}, "shares_at_the_fermi_level_percent": {"La 5d": 31, "Ga 4p": 28, "Pd 4d": 17, "In 5p": 13, "La 4f": 3, "Ga 4s": 2, "In 5s": 1, "the rest": 5}, "states_at_the_fermi_level_per_eV_per_atom_of_its_element": {"La 5d": 1.08, "La 4f": 0.1, "Pd 4d": 0.28, "In 5s": 0.029, "In 5p": 0.45, "Ga 4s": 0.038, "Ga 4p": 0.48}}, "ground_state": {"method": "r²SCAN", "program": "our DFT code", "energy_above_hull_meV_per_atom": 71, "magnetic_order": "none"}, "notes_on_the_results": {"notes": ["Within 1.5 eV of the Fermi level the density of states, per eV and atom and averaged over about 0.1 eV, is highest (0.76) at −0.75 eV. It stays above half of that from −0.93 to −0.53 eV. Within 1.5 eV of the Fermi level it is lowest (0.29) at the upper end of that range."]}, "run_times": {"this_property": ["Our DFT code, r²SCAN single point with density of states (6 atoms, 405 k-points, 2,601-point k-mesh for the density of states): 24 s on 4 vCPUs (AMD EPYC)."]}}